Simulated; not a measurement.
{"formula": "CaZnAl2", "space_group": "Cmcm", "property": "electric field gradients and quadrupole couplings", "method": {"name": "r²SCAN", "program": "dft", "known_error": "In our tests on 74 crystals, 83 quadrupole couplings of various elements lay typically 10% from the measured ones, and within 25% four times in five, though small ones can be far off."}, "notes": ["The gradients are for atoms at rest. Vzz is the tensor's principal value of largest size. A coupling is the size of eQVzz/h, for the isotope's tabulated quadrupole moment Q (Stone, IAEA, INDC(NDS)-0833, 2021). A site's number counts its element's sites in the structure's order."], "caution": "Some of these results are doubtful; see the notes after them.", "structure": {"cell": {"a": 4.289, "b": 16.492, "c": 9.19}, "sites": [["Ca", "4a", 0, 0, 0], ["Ca", "4c", 0, 0.1924, 0.25], ["Zn", "8f", 0, 0.355, 0.5254], ["Al", "4c", 0, 0.3917, 0.25], ["Al", "4c", 0, 0.5514, 0.25], ["Al", "8f", 0, 0.1947, 0.6024]], "relaxed_in": "r²SCAN", "starting_structure": "a calculated one from the Alexandria database"}, "values": {"sites": {"Ca1": {"Vzz_1e21_V_per_m2": -1.44, "asymmetry": 0.65, "isotope": "43Ca", "quadrupole_coupling_size_MHz": 1.42, "highest_NQR_line_MHz": 0.292}, "Ca2": {"Vzz_1e21_V_per_m2": -0.82, "asymmetry": 0.4, "isotope": "43Ca", "quadrupole_coupling_size_MHz": 0.81, "highest_NQR_line_MHz": 0.171}, "Zn": {"Vzz_1e21_V_per_m2": 2.64, "asymmetry": 0.42, "isotope": "67Zn", "quadrupole_coupling_size_MHz": 7.78, "highest_NQR_line_MHz": 2.26}, "Al1": {"Vzz_1e21_V_per_m2": 1.88, "asymmetry": 0.16, "Vzz_axis": "along a", "isotope": "27Al", "quadrupole_coupling_size_MHz": 6.65, "highest_NQR_line_MHz": 1.99}, "Al2": {"Vzz_1e21_V_per_m2": 1.61, "asymmetry": 0.03, "Vzz_axis": "along a", "isotope": "27Al", "quadrupole_coupling_size_MHz": 5.69, "highest_NQR_line_MHz": 1.71}, "Al3": {"Vzz_1e21_V_per_m2": -1.54, "asymmetry": 0.85, "Vzz_axis": "at 56° to its shortest bond (to Zn)", "isotope": "27Al", "quadrupole_coupling_size_MHz": 5.46, "highest_NQR_line_MHz": 1.48}}}, "ground_state": {"method": "r²SCAN", "program": "dft", "energy_above_hull_meV_per_atom": 40, "magnetic_order": "none"}, "notes_on_the_results": {"notes": ["By Löwdin's projections, Al1's p orbital along the axis of Vzz holds 0.68 electrons, and the two across it 0.89 each on average; Al2's p orbital along the axis of Vzz holds 0.87 electrons, and the two across it 0.94 each on average; Al3's p orbital along the axis of Vzz holds 0.98 electrons, and the two across it 0.83 each on average. These counts move charge from anions to cations, so they compare only between sites with like neighbours, and to about 0.03 electron. In our tests such counts followed large changes of a gradient, but not always those of about 10%.", "At Ca1, Ca2 and Zn, a coarser mesh of k-points may change the gradient by up to a quarter, or by 0.04 × 10²¹ V/m² where it is small.", "Where the asymmetry is near 1, Vzz's sign and axis say little."]}, "run_times": {"this_property": ["r²SCAN single point with electric field gradients, 2 runs (16 atoms): 10 s (270 k-points) and 17 s (600 k-points) on 16 vCPUs (AMD EPYC).", "r²SCAN single point (16 atoms, 270 k-points): 13 s on 16 vCPUs (AMD EPYC).", "Together these used 11 vCPU-minutes."]}}